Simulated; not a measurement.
{"formula": "Cu3Au4Al2", "space_group": "C2/m", "property": "Mössbauer parameters", "of": {"nucleus": "197Au"}, "method": {"name": "r²SCAN", "program": "dft", "known_error": "Those of linear gold(I) were 11 to 38% too small, and those of square-planar gold(III) up to 1.9 mm/s off, most of all where the measured one is near zero."}, "notes": ["Spin–orbit coupling is left out, which can move the gradients at and beside Au. In our tests it moved some heavy elements' by next to nothing, and Bi's in Bi₂Se₃ by over half.", "The line was fitted to shifts from −1.47 to +2.45 mm/s, so one outside that range may be further off."], "caution": "Some of these results are doubtful; see the notes after them.", "structure": {"cell": {"a": 12.136, "b": 3.89, "c": 6.024, "beta": 109.4}, "sites": [["Cu", "2a", 0, 0, 0], ["Cu", "4i", 0.1075, 0, 0.6658], ["Au", "4i", 0.2275, 0, 0.2956], ["Au", "4i", 0.4496, 0, 0.6789], ["Al", "4i", 0.3445, 0, 0.007]], "relaxed_in": "r²SCAN", "starting_structure": "a calculated one from the Alexandria database"}, "values": {"sites": {"Au1": {"isomer_shift_mm_per_s": null, "quadrupole_splitting_mm_per_s": -0.79, "Vzz_1e21_V_per_m2": -7.46, "asymmetry": 0.18, "Vzz_axis": "at 63° to its shortest bond (to Al)"}, "Au2": {"isomer_shift_mm_per_s": null, "quadrupole_splitting_mm_per_s": -0.3, "Vzz_1e21_V_per_m2": -2.68, "asymmetry": 0.59, "Vzz_axis": "along b"}}}, "ground_state": {"method": "r²SCAN", "program": "dft", "energy_above_hull_meV_per_atom": 23, "magnetic_order": "none"}, "notes_on_the_results": {"notes": ["The parameters are for atoms at rest. Velocities are for the γ ray of 77.3 keV. The splitting has the sign of eQVzz, for the ground level's tabulated quadrupole moment Q of +547 mb (Stone, IAEA, INDC(NDS)-0833, 2021). A site's number counts its element's sites in the structure's order.", "At Au1 the isomer shift comes out as +2.67 mm/s.", "At Au2 the isomer shift comes out as +2.03 mm/s.", "At Au2, a coarser mesh of k-points changes the quadrupole splitting by 0.03 mm/s.", "By Löwdin's projections in the DFT code, Au1's d orbitals hold 9.66 electrons, and dxy + dx²−y² − (dxz + dyz)/2 − dz² is −0.03, with z along the axis of Vzz; Au2's d orbitals hold 9.69 electrons, and dxy + dx²−y² − (dxz + dyz)/2 − dz² is −0.04, with z along the axis of Vzz. These counts move charge from anions to cations, so they compare only between sites with like neighbours, and to about 0.03 electron. A positive imbalance makes Vzz more positive, but uneven p orbitals, which aren't counted, often outweigh it.", "The isomer shift is against a source in Pt, from the density at the nucleus by a straight line that is fitted to the measured shifts of 12 sites. It misses those by nearly a fifth of their range, so the shift isn't given as a value.", "The remaining notes are on the crystal's structure and ground state.", "Another structure of this formula, one from Alexandria in space group C2/m too but with its atoms arranged differently, lies 5 meV per atom below the crystal."]}, "run_times": {"this_property": ["r²SCAN single point with electric field gradients (9 atoms, 3,087 k-points): 79 s on 16 vCPUs (Intel Xeon).", "r²SCAN single point with electric field gradients on a coarser k-mesh as a check (9 atoms, 1,617 k-points): 2.7 min on 4 vCPUs (Intel Xeon).", "r²SCAN single point (9 atoms, 800 k-points): 15 s on 16 vCPUs (AMD EPYC).", "Together these used 36 vCPU-minutes."]}}